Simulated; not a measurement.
{"formula": "CaZnGa", "space_group": "P-6m2", "property": "Bader charges", "method": {"name": "r²SCAN, with Bader's analysis of the density", "program": "our DFT code", "known_error": "In our tests on over 100 crystals, our DFT code's and VASP's mean charges of an element differed by 0.01 e in the median, and by about 0.3 e at most, in perchlorates, where our DFT code's match a calculation with all the electrons."}, "notes": ["A Bader charge is not an oxidation state: in a salt it's usually smaller, and in an alloy it also counts how the atoms share the space.", "Our own script averages the atoms' charges, and gives any maximum of the density on a bond between two like atoms of a non-metal or metalloid to those atoms.", "Electrons between the atoms, as in an electride, count as an atom's unless the density has a maximum there."], "caution": "The crystal's structure or ground state is in some doubt; see the notes after the results.", "values": {"mean_charges_e": {"Ca": 1.36, "Zn": -0.53, "Ga": -0.83}, "mean_basin_volumes_Å3": {"Ca": 14.1, "Zn": 22.9, "Ga": 26.4}}, "structure": {"cell": {"a": 4.46, "c": 3.681}, "sites": [["Ca", "1a", 0, 0, 0], ["Zn", "1d", "1/3", "2/3", 0.5], ["Ga", "1f", "2/3", "1/3", 0.5]], "relaxed_in": "r²SCAN", "starting_structure": "a calculated one from the Alexandria database"}, "ground_state": {"method": "r²SCAN", "program": "our DFT code", "energy_above_hull_meV_per_atom": 23, "magnetic_order": "none"}, "notes_on_the_results": {"notes": ["The remaining notes are on the crystal's structure and ground state.", "The crystal lies 23 meV per atom above another structure of this formula, one from our own calculations in space group Imm2."]}, "run_times": {"this_property": ["Our DFT code, r²SCAN single point with Bader charges (3 atoms, 4,050 k-points): 24 s on 4 vCPUs (Intel Xeon)."]}}